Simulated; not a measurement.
{"formula": "NpTe3", "space_group": "Cmcm", "property": "magnetic ground state among collinear orders", "method": {"name": "r²SCAN+rVV10", "program": "dft", "known_error": "On compounds of Ce, Yb and the actinides in our tests, it told rightly whether a magnet has a net moment or is an antiferromagnet in 29 of 41, and gave moments to 30 of 43 that have no magnetic order."}, "notes": ["The moments are spins alone, and a site's is that within a sphere whose radius is about 0.4 of its atom's shortest bond.", "The values with spin–orbit coupling rest on a further run, with no atom moved and the spins started along c. All the others leave it out.", "A partly filled 5f shell has several states in r²SCAN, and a calculation can end in one that is up to 0.1 eV per atom above the lowest, with another gap and another ranking of the magnetic orders. In our tests, r²SCAN's volumes for metals with moments on uranium, plutonium or americium ran from 6% too small to 15% too large.", "The moments on neptunium are the spins alone, without the orbital moment, which opposes the spin and is usually as large or larger. The real moments on neptunium, and their order, may be quite different, and in many such metals they vanish.", "DFT can miss strong correlation in the 5f bands of neptunium, so the real states at the Fermi level may be quite different.", "r²SCAN+rVV10 can give a metal moments that are too large, or that the real one lacks, and can choose the wrong order."], "caution": "Some of these results are doubtful; see the notes after them.", "values": {"magnetic_order": "antiferromagnetic", "kind_of_order_is_decided_in_this_method": false, "net_moment_μB_per_formula_unit": 0.0, "site_moments_μB": {"Np": [3.81, -3.81]}, "with_spin_orbit": {"sizes_of_spin_moments_μB": {"Np": 3.65}}, "without_it_on_the_same_k_points": {"sizes_of_spin_moments_μB": {"Np": 3.81}}, "list_of_orders_from_another_structure_or_filling": [{"order": "the ground state's order (spins opposed in all of the Np–Np pairs at 4.34 Å, all at 4.40 Å, half at 5.25 Å, none at 6.18 Å and half at 8.95 Å)", "energy_meV_per_magnetic_atom": -176}, {"order": "spins opposed in none of the Np–Np pairs at 4.34 Å, none at 4.40 Å, none at 5.25 Å, none at 6.18 Å and all at 8.95 Å", "energy_meV_per_magnetic_atom": -1.5}, {"order": "parallel spins", "energy_meV_per_magnetic_atom": 0}, {"order": "spins opposed in all of the Np–Np pairs at 4.34 Å, none at 4.40 Å, half at 5.25 Å, all at 6.18 Å and all at 8.95 Å", "energy_meV_per_magnetic_atom": 52}]}, "structure": {"cell": {"a": 4.352, "b": 25.942, "c": 4.372}, "sites": [["Np", "4c", 0, 0.1695, 0.25], ["Te", "4c", 0, 0.2956, 0.25], ["Te", "4c", 0, 0.5718, 0.25], ["Te", "4c", 0, 0.9271, 0.25]], "relaxed_in": "r²SCAN+rVV10", "starting_structure": "a calculated one from the Materials Project"}, "ground_state": {"method": "r²SCAN+rVV10", "program": "dft", "energy_above_hull_meV_per_atom": 0}, "notes_on_the_results": {"notes": ["By their coarse meshes of k-points, the list's energies can be several meV off.", "The runs in the list of orders had another structure, spin state or filling of the orbitals than the ground state, so their energies don't measure the coupling of its spins.", "Spins are opposed in all of the Np–Np pairs at 4.35 Å and in all at 4.37 Å. The spins form alternating (111) layers, 3.1 Å apart. The pairs that Te bridges at over 140° are Np–Te–Np at 6.17 Å (147°), all parallel.", "This is the lowest state found from eight collinear starts. The list's distances and energies, per Np, are from rougher runs with fewer k-points, on the structure relaxed from parallel spins. With the two compared states relaxed and with the full k-points, this state lies 227 meV per Np below parallel spins. The list leaves out further states, from +52 up.", "Spin–orbit coupling takes the ground state's density of states at the Fermi level from 0.28 to 0.36 per eV per atom.", "Its orders lie further apart than couplings of spins could put them, mostly by their fillings of the 5f orbitals, so the order is in doubt."]}}